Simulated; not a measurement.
{"formula": "TbTmMgS4", "space_group": "Imma", "property": "refractive index and optical absorption", "method": {"name": "r²SCAN by independent particles, moved to HSE06's gap, without excitons, local fields, phonons or spin–orbit coupling", "program": "our DFT code", "known_error": "We have no test with 4f electrons held in the core, and in our tests on 54 other crystals with direct gaps over 1.2 eV, it missed the refractive index measured below the gap by 3% on average."}, "notes": ["The 4f electrons of Tb and Tm are held in the core, so every transition from or to them is missing, and the real crystal can absorb light below these onsets.", "The onsets share the error of HSE06's gap. In our tests on six semiconductors with 4f electrons in the core, HSE06's gap was narrower than the measured one, mostly an edge of absorption, by 0.35 eV on average and by up to 0.6.", "The remaining notes are on the crystal's structure and ground state.", "Tb and Tm are calculated as trivalent, with their 4f electrons held in the core, so those moments and levels are left out. Their PAW files are pslibrary's, regenerated with an added f projector that was set by agreement with VASP.", "Tm's empty 4f level may really lie below the conduction band, and narrow the gap.", "The gap in r²SCAN is usually too narrow, unless a real 4f level lies inside it."], "values": {"refractive_index_at_long_wavelengths": 2.25, "electronic_permittivity": 5.06, "refractive_index_at_589_nm": 2.36, "birefringence_at_long_wavelengths": 0.002, "birefringence_at_589_nm": 0.004, "abbe_number": null, "onset_of_direct_absorption_at_1_per_μm_eV": 3.48, "onset_above_band_gap_eV": 0.73, "onset_of_direct_absorption_at_10_per_μm_eV": 3.86, "direct_absorption_at_589_nm_per_μm": 0, "efficiency_of_an_ideal_solar_cell_0.5_μm_thick_by_direct_absorption_percent": 1.5}, "structure": {"cell": {"a": 7.82, "b": 7.862, "c": 11.091}, "sites": [["Tb", "4a", 0, 0, 0], ["Tm", "4c", 0.25, 0.25, 0.25], ["Mg", "4e", 0, 0.25, 0.6251], ["S", "8h", 0, 0.0125, 0.2473], ["S", "8i", 0.2434, 0.25, 0.007]], "relaxed_in": "r²SCAN", "starting_structure": "a calculated one from the Alexandria database"}, "ground_state": {"method": "r²SCAN", "program": "our DFT code", "energy_above_hull_meV_per_atom": 11, "magnetic_order_without_4f_moments": "none"}, "notes_on_the_results": {"notes": ["Every transition is moved up by 0.49 eV, which makes the least direct gap 2.75 eV, as in HSE06. That is also its band gap.", "The transition across r²SCAN's least direct gap, at Γ, is weak: its Kane energy 2|p|²/m is 0.03 eV, as a mean over polarisations (0.06 along a, 0.01 along b and 0.03 along c). That is summed over the 3 transitions within about 0.03 eV of the lowest. The first transition at that point whose mean Kane energy is 1 eV or more lies 1.06 eV higher.", "Direct absorption that is under 1 per μm, but can still matter in a thick piece, begins at the least direct gap of 2.75 eV.", "Some polarisation reaches 1 per μm at 3.42 eV, and at 3.55 eV all of them do, a spread of 0.13 eV. By axis, it is first reached at 3.55 eV along a, 3.42 eV along b and 3.50 eV along c.", "Up to 10 eV, the mean ε₂, smoothed by 0.1 eV, has peaks of 6.3 at 4.7 eV and 9.2 at 7.7 eV.", "The mean index rises by 0.0924 from 656 to 486 nm, for an Abbe number of 14.7, which doesn't count, since the crystal absorbs at or near those wavelengths.", "Sunlight (AM1.5G) offers 3.5 mA/cm² above the band gap of 2.75 eV, of which a film 500 nm thick on a mirror, with no reflection at its front, absorbs 0.7. With only the radiative loss of a perfect absorber with that gap, a film's efficiency would be 1.5%."]}, "run_times": {"this_property": ["Our DFT code, HSE06 single point with band energies (14 atoms, 3×3×3 k-mesh, bands at 4 k-points): 93 s on 16 vCPUs (AMD EPYC).", "Our DFT code, r²SCAN single point with independent-particle optics (14 atoms, 48 k-points, 139 bands, k·p interpolation between the k-points): 1.8 min on 4 vCPUs (Intel Xeon).", "Our DFT code, r²SCAN single point with independent-particle optics (14 atoms, 48 k-points, 1 k-point for the optics, 45 empty bands): 20 s on 4 vCPUs (Intel Xeon).", "Together these used 33 vCPU-minutes."]}}